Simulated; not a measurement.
{"formula": "InGa3As4", "space_group": "P-43m", "property": "point defect", "of": {"defect": "V on Ga's site"}, "method": {"name": "HSE06 supercell at one k-point, with the atoms held where r²SCAN+rVV10 left them after a search in PBEsol, and corrected for its size", "program": "VASP 6.6.1, with our DFT code for the band gap and the permittivities, and pydefect 0.10.1 for the correction", "known_error": "Twelve levels of V to Ni in five semiconductors, none an oxide or halide, lay 0.2 eV too near the valence band on average and up to 0.75."}, "notes": ["Charges from +2 to −4 were calculated, in a supercell of 48 atoms whose images lie 10.0 Å apart. There, at one mean-value k-point, away from Γ, VASP relaxed 30 defect structures with PBEsol, and then, with r²SCAN+rVV10, the best at each charge that the defect held. A relaxation stops, often at its first step in the second functional, once it is predicted to gain under 4 meV more in the first or 8 meV in the second, and that gain is counted. One that runs out of steps may have up to 50 meV left. The size correction (after Kumagai and Oba) uses a static permittivity of 14.3.", "Where V has a partly filled d or f shell, its levels are less sure, since its structures and spins are r²SCAN's, and a hybrid too can misplace such a shell.", "Only the nearest neighbours are listed, so longer bonds may be left out."], "caution": "The crystal's structure or ground state is in some doubt; see the notes after the results.", "structure": {"cell": {"a": 5.757}, "sites": [["In", "1a", 0, 0, 0], ["Ga", "3c", 0, 0.5, 0.5], ["As", "4e", 0.2596, 0.2596, 0.2596]], "relaxed_in": "r²SCAN+rVV10", "starting_structure": "an ordered model of a disordered alloy, made by putting other elements into a structure from the Materials Project or the Crystallography Open Database and relaxing it with the learned potential PET-OMat"}, "values": {"host_band_gap_eV": 1.0, "stable_charges": [0], "transition_levels": []}, "ground_state": {"method": "r²SCAN+rVV10", "program": "our DFT code", "energy_above_hull_meV_per_atom": 20, "magnetic_order": "none"}, "notes_on_the_results": {"notes": ["VASP then ran HSE06 on three of the defect's structures and on the perfect cell, with the atoms held. Those are the states that were stable in r²SCAN or might become so, and the hybrid hasn't tested any other charge. The valence-band top is the perfect cell's highest level, moved by r²SCAN's step from its k-point to the true top, and the gap of 1.0 eV is HSE06's by our DFT code.", "The defect is neutral at every Fermi level, with no level found in the gap. No positive state was found to be stable in the gap (though the crossing (+1/0) lies only 0.40 eV inside the valence band). No negative state was found to be stable in the gap (though the crossing (0/−1) lies only 0.09 eV inside the conduction band).", "Counting from the valence-band top, the study from r²SCAN+rVV10's energies, in the same gap, has no level in the gap.", "At a charge of 0, with two unpaired electrons and 89% of the atoms' spin on one V, it has 4 As at 2.47 Å, where Ga had 4 As at 2.46 Å.", "The remaining notes are on the crystal's structure and ground state.", "At its size, the gap in r²SCAN+rVV10 is typically 20 to 40% too narrow, by our tests, and can be under half the real one."]}, "run_times": {"this_property": ["Our DFT code, r²SCAN single point, 2 runs (8 atoms): 5 s (54 k-points) and 7 s (256 k-points) on 4 vCPUs (AMD EPYC).", "Our DFT code, r²SCAN single point with band energies, 3 runs (8 atoms): from 5 s (128 k-points, bands at 2 k-points) to 11 s (128 k-points, bands at 48 k-points) on 4 vCPUs (AMD EPYC), summing to 21 s.", "Our DFT code, HSE06 single point with band energies (8 atoms, 5×5×5 k-mesh, bands at 1 k-point): 36 s on 16 vCPUs (AMD EPYC).", "Our DFT code, r²SCAN DFPT Γ-point phonons, permittivity and Born charges with their ground state (8 atoms, 256 k-points, 256-point k-mesh for the density and further k-points of its own for the field's response): 33 s on 16 vCPUs (AMD EPYC).", "pydefect, finite-size charge corrections, 33 runs: 2 to 3 s each on 4 vCPUs, summing to 77 s.", "Its runs, timed or not, include those on the perfect crystal, and the semilocal search for the defect's structures."]}}